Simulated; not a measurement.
{"material": "amorphous SiO₂/largely crystalline HfO₂ with an oxide layer of P", "family": "dipole layers between amorphous silica and largely crystalline hafnia", "design": {"dopant": "P", "codopant": null, "share": 50}, "added_cations_1e14_per_cm2": {"P": 7.26}, "method": "Learned potentials made this structure. NEP89 quenched the two films, and PET-MAD relaxed them, and then, with every mass set to 25 u, melted the middle of the stack at 5000 K, held it at 3200 K for 4.5 ps, cooled it to 1400 K in 9 ps and then to 100 K, and relaxed it. r²SCAN at 500 eV (PAW, Γ point, dipole correction) then relaxed it for up to 12 steps, towards 0.12 eV/Å. Atoms tagged 0 stayed where the potentials put them, and those tagged 2 moved as one body. The undoped stacks' and crystalline oxides' values were calculated beforehand in the DFT code, with the same PAW files. A threshold shift is the vacuum step of a blank, which is the same stack with a layer of HfO₂, less this stack's. In trials with P alone, no chain of bonds joined the silica to the hafnia in 3 of 16 cells. The shift of such a cell is that of two separate faces with the oxide between them, and not of a bonded gate stack.", "check_against_measurements": "This method missed its check: for six elements, differences between mean shifts were 0.32 V off, where 0.25 was allowed and predicting no change gives 0.44. That supports a large change's direction, and not its size. The other quantities are unchecked. No measured shift was compared for P.", "limits": "There is no silicon channel, gate metal or fixed charge, and the layer was put at the interface by hand. The potentials have no explicit long-range electrostatics. PET-MAD's energies favour large dipoles more than r²SCAN's do, so it probably exaggerates differences between layers. The slab's free faces can set its gap. The melt's height is fixed by an assumed volume for each oxide, which the added thickness mostly repeats.", "note": "This is one small glass. Its step scatters from glass to glass by 0.6 to 1.2 V, depending on the layer, so only the mean of many is a prediction. A state's shares are as the DFT code divides it among the atoms, and another division would give other shares.", "zero_of_the_shifts": "The blank only adds HfO₂ to HfO₂, which should shift nothing, yet its vacuum step lies 0.26 ± 0.05 V from that of the stack with no layer, for an unknown cause. So the zero of these shifts is unsure by about that much, and those from the blank were mostly more negative than the measured ones.", "threshold_shift_of_all_cells_V": {"mean": -0.386, "standard_error": 0.126, "cells": 123, "mean_from_the_stack_with_no_layer": -0.117}, "r2SCAN": {"vacuum_step_hafnia_less_silica_eV": -0.008, "slab_gap_eV": 4.065, "highest_filled_state_shares": {"O": 0.96, "Si": 0.0, "Hf": 0.01, "P": 0.03}, "lowest_empty_state_shares": {"O": 0.7, "Si": 0.29, "Hf": 0.0, "P": 0.01}, "threshold_shift_V": -1.331, "largest_force_left_eV_per_angstrom": 0.141, "dopants": {"P": {"effective_coordination_number": 3.89, "oxygen_bond_angstrom": 1.538, "share_of_its_oxygens_on_Si": 0.32, "share_of_its_oxygens_on_Hf": 0.55}}, "Si_O_Si_bridges": 42, "oxygens_on_one_Si": 12, "O_O_bonds": 0}, "structure_from_the_learned_potentials": {"cell_angstrom": [10.5, 10.5, 31.0], "elements": "O Si O O O O Si O O O Si O O O Si O O Si O Si O Si O O O Si O Si Si O Si Si O O O O Si O O O O O Si O O O O O Si Si Si Si O O O O O O O O Si O O Si Si Si O O Si O Si O Hf O O O Hf Hf Hf O O O Hf Hf O O O Hf Hf O O Hf O O O O Hf O O Hf Hf Hf O O O O O O Hf O Hf O O O O O Hf O Hf Hf O Hf O Hf O O O O O O Hf O Hf O O O O O Hf Hf O O O O O O O O O O O P O O O O O O O P P P O O O P P O O P O P", "tags": "1010111101100101101110101000101111011100001000010010101001000001011011002222222111221221121211111221122211222111212121212121212122112212121112111111111111111111111111111111", "positions_angstrom": [[3.713, 0.24, 19.58], [9.276, 6.598, 9.079], [3.807, 9.576, 11.906], [2.996, 5.014, 5.362], [6.686, 4.257, 14.435], [10.218, 7.687, 12.51], [1.979, 5.596, 13.022], [6.041, 9.933, 10.346], [1.563, 6.036, 7.093], [8.981, 6.264, 10.627], [2.958, 10.266, 13.115], [9.256, 2.443, 7.647], [2.486, 1.594, 9.087], [9.716, 0.717, 12.518], [8.118, 1.306, 7.536], [7.287, 1.258, 11.767], [4.465, 3.506, 12.186], [5.619, 5.34, 8.633], [4.385, 1.352, 10.79], [4.436, 10.24, 10.53], [8.664, 5.354, 12.954], [3.418, 9.474, 7.616], [2.647, 1.311, 12.693], [8.483, 7.932, 8.561], [5.666, 1.869, 15.316], [4.455, 5.193, 6.065], [5.246, 6.572, 5.703], [1.819, 4.564, 6.43], [6.974, 2.84, 15.137], [4.248, 5.209, 7.723], [4.187, 1.221, 15.487], [1.33, 2.453, 9.836], [3.32, 5.833, 12.144], [0.658, 5.351, 12.105], [0.328, 7.123, 9.026], [5.899, 8.97, 15.775], [8.166, 0.884, 13.105], [2.208, 3.129, 11.013], [0.644, 3.569, 8.934], [4.739, 2.2, 7.779], [10.146, 8.079, 6.652], [4.772, 8.794, 7.04], [9.738, 6.142, 12.044], [6.522, 4.073, 8.114], [7.016, 1.912, 6.502], [3.622, 9.763, 9.219], [6.17, 6.789, 8.161], [8.823, 10.243, 10.399], [5.922, 2.996, 7.023], [5.887, 7.631, 6.788], [7.31, 0.452, 10.343], [8.675, 8.676, 7.135], [3.821, 0.001, 14.479], [8.685, 10.321, 7.184], [0.023, 1.607, 10.355], [0.257, 4.085, 6.326], [2.465, 3.141, 6.951], [1.597, 6.938, 13.945], [2.119, 8.528, 7.469], [7.323, 1.287, 8.95], [10.026, 3.853, 7.78], [3.101, 0.407, 6.883], [5.366, 3.873, 5.763], [4.721, 5.066, 11.74], [0.922, 7.451, 7.532], [7.164, 5.55, 13.594], [5.973, 5.721, 12.507], [9.201, 5.213, 8.18], [3.456, 2.328, 11.692], [5.144, 5.22, 10.174], [3.167, 1.871, 7.631], [7.318, 8.254, 6.298], [9.756, 2.402, 24.108], [8.402, 9.405, 25.569], [3.151, 5.901, 25.579], [8.401, 5.901, 25.57], [9.769, 5.9, 24.101], [7.1, 4.149, 25.208], [9.769, 9.402, 24.1], [9.593, 5.928, 22.109], [9.989, 1.255, 19.953], [4.25, 9.554, 21.938], [1.854, 7.651, 25.208], [7.106, 7.652, 25.2], [6.477, 7.029, 17.111], [8.343, 0.665, 23.618], [5.952, 2.403, 25.636], [3.332, 3.933, 21.305], [8.453, 7.51, 21.358], [3.093, 4.144, 23.627], [8.049, 2.062, 14.201], [1.847, 0.653, 25.216], [4.046, 7.712, 20.052], [1.704, 9.452, 21.448], [7.334, 5.629, 21.225], [7.62, 3.816, 19.142], [2.783, 0.614, 21.576], [0.699, 2.402, 25.638], [5.622, 4.149, 23.824], [5.562, 6.14, 20.479], [5.47, 9.323, 20.245], [4.517, 5.902, 24.106], [0.373, 4.149, 23.825], [5.961, 5.907, 25.628], [10.436, 4.624, 19.983], [7.402, 2.597, 21.494], [3.106, 7.654, 23.624], [5.621, 0.656, 23.824], [4.505, 2.403, 24.115], [1.566, 6.252, 21.029], [8.661, 0.841, 21.389], [4.11, 5.91, 21.954], [5.962, 9.4, 25.63], [9.755, 2.49, 22.082], [5.632, 7.653, 23.812], [1.325, 6.331, 18.547], [7.1, 0.654, 25.207], [4.258, 2.172, 21.909], [4.516, 9.403, 24.108], [0.687, 2.669, 19.307], [3.143, 2.404, 25.596], [2.778, 7.808, 21.571], [8.344, 4.142, 23.619], [8.717, 4.193, 21.461], [0.71, 5.905, 25.632], [9.157, 9.402, 21.855], [3.15, 9.404, 25.58], [1.863, 2.339, 21.012], [0.373, 0.656, 23.825], [3.092, 0.665, 23.629], [7.863, 8.589, 15.179], [2.664, 4.268, 19.41], [1.848, 4.149, 25.215], [8.393, 2.403, 25.587], [7.781, 10.002, 13.806], [0.384, 7.652, 23.815], [8.461, 8.451, 17.099], [8.356, 7.654, 23.614], [6.18, 2.4, 19.961], [3.244, 5.719, 18.006], [6.42, 8.008, 21.341], [0.709, 9.399, 25.631], [5.204, 4.077, 20.62], [6.693, 0.392, 20.557], [0.768, 9.807, 10.995], [9.635, 2.871, 17.921], [1.608, 9.344, 13.482], [3.326, 4.712, 16.267], [4.558, 2.322, 18.589], [2.228, 4.363, 14.044], [7.381, 1.605, 18.36], [0.548, 6.105, 19.849], [3.132, 2.437, 15.259], [5.025, 5.65, 18.669], [9.979, 7.172, 19.959], [4.023, 7.53, 16.936], [7.601, 3.294, 16.569], [10.15, 8.468, 14.82], [2.097, 1.616, 18.267], [5.385, 8.194, 17.012], [3.561, 1.214, 18.363], [0.618, 8.155, 13.725], [7.34, 6.92, 14.396], [1.061, 3.581, 16.191], [3.922, 0.563, 16.983], [10.164, 0.252, 11.073], [7.939, 7.176, 17.848], [5.536, 9.123, 18.216], [7.524, 7.542, 19.293], [8.13, 2.888, 17.985], [8.704, 5.952, 17.611], [2.345, 3.778, 15.522]]}, "structure_after_r2SCAN": {"cell_angstrom": [10.5, 10.5, 31.0], "elements": "O Si O O O O Si O O O Si O O O Si O O Si O Si O Si O O O Si O Si Si O Si Si O O O O Si O O O O O Si O O O O O Si Si Si Si O O O O O O O O Si O O Si Si Si O O Si O Si O Hf O O O Hf Hf Hf O O O Hf Hf O O O Hf Hf O O Hf O O O O Hf O O Hf Hf Hf O O O O O O Hf O Hf O O O O O Hf O Hf Hf O Hf O Hf O O O O O O Hf O Hf O O O O O Hf Hf O O O O O O O O O O O P O O O O O O O P P P O O O P P O O P O P", "tags": "1010111101100101101110101000101111011100001000010010101001000001011011002222222111221221121211111221122211222111212121212121212122112212121112111111111111111111111111111111", "positions_angstrom": [[4.113, 0.133, 19.363], [9.276, 6.598, 9.079], [3.93, 9.504, 11.839], [2.996, 5.014, 5.362], [6.863, 4.37, 14.489], [10.381, 7.614, 12.462], [2.07, 5.483, 13.072], [6.118, 9.898, 10.291], [1.563, 6.036, 7.093], [9.055, 6.24, 10.63], [3.097, 10.2, 13.045], [9.256, 2.443, 7.647], [2.486, 1.594, 9.087], [9.824, 0.736, 12.47], [8.118, 1.306, 7.536], [7.356, 1.226, 11.774], [4.554, 3.416, 12.164], [5.619, 5.34, 8.633], [4.457, 1.318, 10.726], [4.518, 10.206, 10.485], [8.837, 5.231, 12.912], [3.418, 9.474, 7.616], [2.711, 1.222, 12.607], [8.483, 7.932, 8.561], [5.865, 1.908, 15.116], [4.455, 5.193, 6.065], [5.246, 6.572, 5.703], [1.819, 4.564, 6.43], [7.161, 2.91, 15.088], [4.248, 5.209, 7.723], [4.444, 1.177, 15.341], [1.354, 2.468, 9.842], [3.447, 5.725, 12.256], [0.801, 5.282, 12.071], [0.328, 7.123, 9.026], [6.136, 9.018, 15.589], [8.298, 0.936, 13.101], [2.271, 3.112, 11.008], [0.644, 3.569, 8.934], [4.739, 2.2, 7.779], [10.146, 8.079, 6.652], [4.772, 8.794, 7.04], [9.878, 6.072, 12.015], [6.522, 4.073, 8.114], [7.016, 1.912, 6.502], [3.622, 9.763, 9.219], [6.17, 6.789, 8.161], [8.879, 10.242, 10.365], [5.922, 2.996, 7.023], [5.887, 7.631, 6.788], [7.366, 0.44, 10.346], [8.675, 8.676, 7.135], [4.038, -0.028, 14.335], [8.685, 10.321, 7.184], [0.057, 1.6, 10.312], [0.257, 4.085, 6.326], [2.465, 3.141, 6.951], [1.709, 6.853, 13.956], [2.119, 8.528, 7.469], [7.323, 1.287, 8.95], [10.026, 3.853, 7.78], [3.101, 0.407, 6.883], [5.366, 3.873, 5.763], [4.821, 4.98, 11.751], [0.922, 7.451, 7.532], [7.341, 5.553, 13.507], [6.143, 5.588, 12.411], [9.201, 5.213, 8.18], [3.522, 2.27, 11.65], [5.123, 5.193, 10.158], [3.167, 1.871, 7.631], [7.318, 8.254, 6.298], [10.212, 2.322, 23.811], [8.857, 9.326, 25.272], [3.606, 5.822, 25.281], [8.857, 5.822, 25.273], [10.225, 5.821, 23.804], [7.555, 4.069, 24.91], [10.225, 9.323, 23.803], [10.052, 5.816, 21.799], [10.408, 1.175, 19.642], [4.628, 9.435, 21.68], [2.31, 7.572, 24.911], [7.562, 7.573, 24.903], [6.838, 6.985, 16.67], [8.798, 0.586, 23.321], [6.407, 2.324, 25.339], [3.733, 3.897, 21.027], [8.896, 7.402, 21.116], [3.549, 4.064, 23.33], [8.244, 2.193, 14.105], [2.302, 0.574, 24.918], [4.458, 7.579, 19.753], [2.117, 9.356, 21.16], [7.7, 5.578, 21.198], [8.046, 3.814, 19.079], [3.126, 0.531, 21.307], [1.154, 2.322, 25.341], [6.078, 4.07, 23.526], [6.053, 6.06, 20.15], [5.835, 9.266, 20.035], [4.972, 5.822, 23.809], [0.829, 4.07, 23.528], [6.417, 5.827, 25.331], [10.858, 4.562, 19.638], [7.796, 2.487, 21.338], [3.561, 7.574, 23.327], [6.076, 0.576, 23.527], [4.96, 2.324, 23.818], [1.955, 6.186, 20.742], [9.085, 0.75, 21.096], [4.529, 5.867, 21.668], [6.418, 9.321, 25.333], [10.178, 2.429, 21.771], [6.087, 7.574, 23.515], [1.743, 6.306, 18.265], [7.555, 0.575, 24.91], [4.736, 2.052, 21.52], [4.972, 9.324, 23.811], [1.051, 2.607, 18.946], [3.598, 2.325, 25.299], [3.207, 7.697, 21.294], [8.799, 4.063, 23.322], [9.085, 4.11, 21.175], [1.165, 5.826, 25.335], [9.594, 9.316, 21.566], [3.606, 9.325, 25.283], [2.286, 2.284, 20.702], [0.828, 0.577, 23.528], [3.547, 0.586, 23.332], [8.105, 8.551, 15.101], [3.131, 4.278, 19.168], [2.304, 4.069, 24.917], [8.849, 2.324, 25.29], [7.987, 10.084, 13.87], [0.839, 7.573, 23.518], [8.764, 8.375, 17.022], [8.812, 7.574, 23.317], [6.432, 2.269, 19.972], [3.69, 5.695, 17.783], [6.906, 7.961, 20.966], [1.164, 9.32, 25.334], [5.617, 4.052, 20.404], [7.075, 0.263, 20.437], [0.816, 9.785, 10.941], [9.886, 2.777, 17.672], [1.783, 9.245, 13.404], [3.764, 4.685, 16.0], [4.901, 2.265, 18.417], [2.167, 4.246, 14.127], [7.691, 1.57, 18.362], [0.955, 6.042, 19.546], [3.306, 2.344, 15.183], [5.49, 5.544, 18.34], [10.361, 7.09, 19.65], [4.357, 7.506, 16.722], [7.721, 3.234, 16.562], [10.324, 8.457, 14.753], [2.474, 1.46, 18.045], [5.724, 8.144, 16.785], [3.946, 1.132, 18.176], [0.777, 8.083, 13.674], [7.556, 7.04, 14.038], [1.575, 3.585, 16.557], [4.337, 0.465, 16.814], [10.226, 0.243, 11.036], [8.286, 6.961, 17.508], [6.004, 8.956, 18.038], [7.861, 6.987, 18.973], [8.406, 2.845, 17.915], [9.072, 5.846, 16.975], [2.654, 3.724, 15.56]]}, "run_times": ["melt and quench of 2 cells with the learned potential PET-MAD, 64 runs (172 atoms): 2,562 to 6,478 s each on 4 vCPUs (AMD EPYC, Intel Xeon).", "r²SCAN relaxation, 127 runs (172 atoms): 106 to 929 s each on 16 vCPUs (AMD EPYC, Intel Xeon).", "HSE06 single point, 4 runs (172 atoms): 365 to 768 s each on 16 vCPUs (AMD EPYC, Intel Xeon)."]}